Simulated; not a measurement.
{"formula": "Ag3NbTe4", "space_group": "P-43m", "property": "spin–orbit splittings at the band edges", "method": {"name": "r²SCAN with spin–orbit coupling", "program": "dft", "known_error": "In our tests on 11 semiconductors with no atom heavier than tellurium, r²SCAN's split-off energies were typically 5% under the measured ones (in Carrier and Wei, arXiv:cond-mat/0403409), while its gaps are usually too narrow, and its spin splittings have had only one test against measurement (Sakano et al., arXiv:1205.3005)."}, "notes": ["The bands, and so the gap, were made self-consistent with spin–orbit coupling, with no atom moved.", "Coordinates of k are in the reciprocal axes of the conventional cell.", "The remaining notes are on the crystal's structure and ground state.", "r²SCAN+rVV10 puts Cu's and Ag's filled d levels too high, so such a compound's gap is typically 0.6 to 1.1 eV too narrow, and can close."], "values": {"r²SCAN_gap_without_the_coupling_eV": 1.2, "r²SCAN_gap_with_the_coupling_eV": 1.1, "valence_top_at": "near k = (0.49, 0.49, 0.49)", "conduction_bottom_at": "X", "valence_split_off_energy_eV": 0.3, "valence_spin_splitting_meV": 4, "conduction_spin_splitting_meV": 0, "conduction_spin_splitting_coefficient_α_eV_Å": "under 0.05"}, "structure": {"cell": {"a": 6.336}, "sites": [["Ag", "3c", 0, 0.5, 0.5], ["Nb", "1b", 0.5, 0.5, 0.5], ["Te", "4e", 0.2533, 0.2533, 0.2533]], "relaxed_in": "r²SCAN+rVV10", "starting_structure": "a calculated one, made by putting other elements into a structure from the Materials Project or the Crystallography Open Database and relaxing it with the learned potential PET-OMat"}, "ground_state": {"method": "r²SCAN+rVV10", "program": "dft", "energy_above_hull_meV_per_atom": 9, "magnetic_order": "none"}, "notes_on_the_results": {"notes": ["Without the coupling, the valence edge at R is a threefold level. With it, the edge there is fourfold, counting spins, and a twofold level lies 298 meV lower, which is the split-off energy.", "Without the coupling, the conduction edge isn't a threefold level that lies clear of the other bands, so it gets no split-off energy.", "Spins at the valence edge: the band's two branches lie 3.5 meV apart. The edge lies 0.021 Å⁻¹ from R, where time reversal makes them meet, and under 1 meV higher than the band there. At R the level is fourfold, or nearly, so no one linear coefficient describes it. In the directions that were tried, a step of 0.004 Å⁻¹ parts the two levels nearest the gap as an α of up to 0.08 eV Å would, which doesn't count.", "Spins at the conduction edge: the band's two branches lie within 1 meV of each other. Near X they have no splitting that is linear in k, or one with a coefficient under 0.05 eV Å. The fit gives about 0.040, which is too small to be resolved here."]}, "run_times": {"this_property": ["r²SCAN single point, 2 runs (8 atoms): 8 s (54 k-points) and 13 s (256 k-points) on 4 vCPUs (AMD EPYC).", "r²SCAN single point with band energies, 2 runs (8 atoms, 54 k-points): 11 s (bands at 13 k-points) and 13 s (bands at 19 k-points) on 4 vCPUs (AMD EPYC).", "r²SCAN+SOC single point with band energies (8 atoms, 54 k-points, with a search for the band edges over many further k-points): 28 s on 16 vCPUs (AMD EPYC).", "Together these used 10 vCPU-minutes."]}}